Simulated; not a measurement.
{"series": "Binding of C₂H₄NO₂⁻, to give M(III) with 1 × acetohydroxamate, at a net charge of +2", "what_changes": "the element M", "about": "These values are gathered from the members' own records, and the series may have further members that aren't given here. A pair of members is compared in the methods that have both. The methods disagree on it if two put it in opposite orders, each by more than any stated margin, and it's otherwise too close to tell if one is within that margin. Signs are counted likewise. A percentage is null where the mean size is within the margin. Agreement between methods doesn't show that they're right.", "quantities": [{"quantity": "log₁₀ K of binding, with 12 outer waters", "methods_and_checks": ["Single points in def2-TZVPD and SMD water, with any CCSD(T) in a local approximation (DLPNO) and near its basis limit, on B3LYP-D4's structures and vibrations of the lowest forms that a learned potential proposed, at 25 °C. Any CCSD(T) has ωB97M-V's outer waters. All methods share their arrangements, which scatter by about 6 kJ/mol a solute, so small differences between members may be chance. Against 553 binding constants that were measured, or follow from measured constants, ωB97M-V's values with 12 outer waters were 2.5 powers of ten off on average (50% of their mean size), with a mean error of +1.8. The other methods' average misses were: PBE0-D3(BJ) 3.3, r²SCAN-D4 2.9, CCSD(T) 2.5 (on 131). Between like-charged cases that differ only in the ion or the ligand, the 2741 changes were off by 67% of their measured mean size, and 92% of the 1754 of a power of ten or more had the right sign. Within one oxidation state, the 2708 changes were off by 67% of their measured mean size, and 92% of the 1736 of a power of ten or more had the right sign. The check of ωB97M-V, whose marks were 2 powers of ten, 50% and 85%, was missed."], "members": [{"member": "Al", "note": "[Al(H₂O)₆]³⁺ + C₂H₄NO₂⁻ ⇌ [Al(C₂H₄NO₂)(H₂O)₄]²⁺ + 2 H₂O.", "ωB97M-V": 10.3, "PBE0-D3(BJ)": 10.3, "r²SCAN-D4": 8.8, "CCSD(T)": 10.3}, {"member": "Fe", "note": "[Fe(H₂O)₆]³⁺ + C₂H₄NO₂⁻ ⇌ [Fe(C₂H₄NO₂)(H₂O)₄]²⁺ + 2 H₂O.", "ωB97M-V": 11.7, "PBE0-D3(BJ)": 13.0, "r²SCAN-D4": 13.3}, {"member": "Ga", "note": "[Ga(H₂O)₆]³⁺ + C₂H₄NO₂⁻ ⇌ [Ga(C₂H₄NO₂)(H₂O)₄]²⁺ + 2 H₂O.", "ωB97M-V": 12.2, "PBE0-D3(BJ)": 13.4, "r²SCAN-D4": 11.9, "CCSD(T)": 13.8}, {"member": "Ru", "note": "[Ru(H₂O)₆]³⁺ + C₂H₄NO₂⁻ ⇌ [Ru(C₂H₄NO₂)(H₂O)₄]²⁺ + 2 H₂O.", "ωB97M-V": 13.6, "PBE0-D3(BJ)": 14.2, "r²SCAN-D4": 14.4}, {"member": "In", "note": "[In(H₂O)₆]³⁺ + C₂H₄NO₂⁻ ⇌ [In(C₂H₄NO₂)(H₂O)₄]²⁺ + 2 H₂O.", "ωB97M-V": 11.5, "PBE0-D3(BJ)": 12.2, "r²SCAN-D4": 10.9, "CCSD(T)": 13.0}, {"member": "Ce", "note": "[Ce(H₂O)₈]³⁺ + C₂H₄NO₂⁻ ⇌ [Ce(C₂H₄NO₂)(H₂O)₆]²⁺ + 2 H₂O.", "ωB97M-V": 6.9, "PBE0-D3(BJ)": 7.8, "r²SCAN-D4": 7.3}], "agreement": {"margin": 0.5, "all methods": {"on_each_member's_sign": {"agree": 6, "disagree": 0}, "on_each_pair's_order": {"agree": 13, "disagree": 0, "too_close_to_tell": 2}}, "PBE0-D3(BJ) against ωB97M-V": {"on_each_member's_sign": {"agree": 6, "disagree": 0}, "on_each_pair's_order": {"agree": 13, "disagree": 0, "too_close_to_tell": 2}, "mean_difference": 0.783, "mean_absolute_difference_as_percent_of_the_mean_size": 7.1, "mean_absolute_difference_in_changes_between_members_as_percent_of_their_mean_size": 21.6}, "r²SCAN-D4 against ωB97M-V": {"on_each_member's_sign": {"agree": 6, "disagree": 0}, "on_each_pair's_order": {"agree": 13, "disagree": 0, "too_close_to_tell": 2}, "mean_difference": 0.0667, "mean_absolute_difference_as_percent_of_the_mean_size": 7.9, "mean_absolute_difference_in_changes_between_members_as_percent_of_their_mean_size": 51.8}, "CCSD(T) against ωB97M-V": {"on_each_member's_sign": {"agree": 3, "disagree": 0}, "on_each_pair's_order": {"agree": 3, "disagree": 0}, "mean_difference": 1.03, "mean_absolute_difference_as_percent_of_the_mean_size": 9.1, "mean_absolute_difference_in_changes_between_members_as_percent_of_their_mean_size": 84.2}}}, {"quantity": "log₁₀ K of binding, with no outer waters", "methods_and_checks": ["Single points in def2-TZVPD and SMD water, with any CCSD(T) in a local approximation (DLPNO) and near its basis limit, on B3LYP-D4's structures and vibrations of the lowest forms that a learned potential proposed, at 25 °C. Each species' form was chosen by ωB97M-V, allowing for outer waters, and so needn't be its lowest without them, or in another method. Against 553 binding constants that were measured, or follow from measured constants, ωB97M-V's values with no outer waters were 9.3 powers of ten off on average (185% of their mean size), with a mean error of +9.3. The other methods' average misses were: PBE0-D3(BJ) 10.0, r²SCAN-D4 10.1, LC-ωPBE-D3(BJ) 10.4, CCSD(T) 9.1 (on 188). Between like-charged cases that differ only in the ion or the ligand, the 2741 changes were off by 121% of their measured mean size, and 93% of the 1754 of a power of ten or more had the right sign. Within one oxidation state, the 2708 changes were off by 120% of their measured mean size, and 93% of the 1736 of a power of ten or more had the right sign. The check of ωB97M-V, whose marks were 2 powers of ten, 50% and 85%, was missed."], "members": [{"member": "Al", "note": "[Al(H₂O)₆]³⁺ + C₂H₄NO₂⁻ ⇌ [Al(C₂H₄NO₂)(H₂O)₄]²⁺ + 2 H₂O.", "ωB97M-V": 26.2, "PBE0-D3(BJ)": 25.7, "r²SCAN-D4": 25.2, "LC-ωPBE-D3(BJ)": 26.6, "CCSD(T)": 26.3}, {"member": "Fe", "note": "[Fe(H₂O)₆]³⁺ + C₂H₄NO₂⁻ ⇌ [Fe(C₂H₄NO₂)(H₂O)₄]²⁺ + 2 H₂O.", "ωB97M-V": 30.1, "PBE0-D3(BJ)": 31.2, "r²SCAN-D4": 32.9, "LC-ωPBE-D3(BJ)": 31.7}, {"member": "Ga", "note": "[Ga(H₂O)₆]³⁺ + C₂H₄NO₂⁻ ⇌ [Ga(C₂H₄NO₂)(H₂O)₄]²⁺ + 2 H₂O.", "ωB97M-V": 27.0, "PBE0-D3(BJ)": 26.7, "r²SCAN-D4": 26.6, "LC-ωPBE-D3(BJ)": 27.4, "CCSD(T)": 28.6}, {"member": "Ru", "note": "[Ru(H₂O)₆]³⁺ + C₂H₄NO₂⁻ ⇌ [Ru(C₂H₄NO₂)(H₂O)₄]²⁺ + 2 H₂O.", "ωB97M-V": 33.1, "PBE0-D3(BJ)": 34.0, "r²SCAN-D4": 35.7, "LC-ωPBE-D3(BJ)": 33.1}, {"member": "In", "note": "[In(H₂O)₆]³⁺ + C₂H₄NO₂⁻ ⇌ [In(C₂H₄NO₂)(H₂O)₄]²⁺ + 2 H₂O.", "ωB97M-V": 23.3, "PBE0-D3(BJ)": 23.2, "r²SCAN-D4": 23.2, "LC-ωPBE-D3(BJ)": 23.6, "CCSD(T)": 24.8}, {"member": "Ce", "note": "[Ce(H₂O)₈]³⁺ + C₂H₄NO₂⁻ ⇌ [Ce(C₂H₄NO₂)(H₂O)₆]²⁺ + 2 H₂O.", "ωB97M-V": 15.4, "PBE0-D3(BJ)": 15.4, "r²SCAN-D4": 16.3, "LC-ωPBE-D3(BJ)": 15.6}], "agreement": {"margin": 0.5, "all methods": {"on_each_member's_sign": {"agree": 6, "disagree": 0}, "on_each_pair's_order": {"agree": 15, "disagree": 0}}, "PBE0-D3(BJ) against ωB97M-V": {"on_each_member's_sign": {"agree": 6, "disagree": 0}, "on_each_pair's_order": {"agree": 15, "disagree": 0}, "mean_difference": 0.183, "mean_absolute_difference_as_percent_of_the_mean_size": 1.9, "mean_absolute_difference_in_changes_between_members_as_percent_of_their_mean_size": 10.7}, "r²SCAN-D4 against ωB97M-V": {"on_each_member's_sign": {"agree": 6, "disagree": 0}, "on_each_pair's_order": {"agree": 15, "disagree": 0}, "mean_difference": 0.8, "mean_absolute_difference_as_percent_of_the_mean_size": 5.0, "mean_absolute_difference_in_changes_between_members_as_percent_of_their_mean_size": 26.4}, "LC-ωPBE-D3(BJ) against ωB97M-V": {"on_each_member's_sign": {"agree": 6, "disagree": 0}, "on_each_pair's_order": {"agree": 15, "disagree": 0}, "mean_difference": 0.483, "mean_absolute_difference_as_percent_of_the_mean_size": 1.9, "mean_absolute_difference_in_changes_between_members_as_percent_of_their_mean_size": 7.9}, "CCSD(T) against ωB97M-V": {"on_each_member's_sign": {"agree": 3, "disagree": 0}, "on_each_pair's_order": {"agree": 3, "disagree": 0}, "mean_difference": 1.07, "mean_absolute_difference_as_percent_of_the_mean_size": 4.2, "mean_absolute_difference_in_changes_between_members_as_percent_of_their_mean_size": 40.5}}}, {"quantity": "the product's shortest bond from the centre to that ligand, in Å", "methods_and_checks": ["B3LYP-D4 in C-PCM water, with no outer waters. Each species' form was chosen by ωB97M-V, allowing for outer waters, and so needn't be its lowest without them, or in another method."], "members": [{"member": "Al", "note": "In [Al(C₂H₄NO₂)(H₂O)₄]²⁺.", "B3LYP-D4": 1.851}, {"member": "Fe", "note": "In [Fe(C₂H₄NO₂)(H₂O)₄]²⁺.", "B3LYP-D4": 1.955}, {"member": "Ga", "note": "In [Ga(C₂H₄NO₂)(H₂O)₄]²⁺.", "B3LYP-D4": 1.932}, {"member": "Ru", "note": "In [Ru(C₂H₄NO₂)(H₂O)₄]²⁺.", "B3LYP-D4": 1.93}, {"member": "In", "note": "In [In(C₂H₄NO₂)(H₂O)₄]²⁺.", "B3LYP-D4": 2.135}, {"member": "Ce", "note": "In [Ce(C₂H₄NO₂)(H₂O)₆]²⁺.", "B3LYP-D4": 2.395}]}]}